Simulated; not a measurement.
{"formula": "CdZn4Te4Se", "space_group": "Imm2", "property": "infrared spectrum", "method": {"name": "r²SCAN+rVV10, from the harmonic vibrations at Γ and the Born charges, with the response to a field in r²SCAN", "program": "dft", "known_error": "In our tests of r²SCAN on 200 measured infrared and Raman lines of 41 crystals, half of the frequencies were within 1.6% and nine in ten within 7%, soft ones worst, but no intensity was compared with a measurement."}, "notes": ["By symmetry, the optical modes are 4A2, seen in Raman spectra alone; and 9A1 + 5B1 + 9B2, seen in both Raman and infrared spectra.", "Only a few kinds of bond are examined in naming a mode's motion, so it may also stretch others.", "The lines are at their harmonic, transverse frequencies. Stability away from Γ wasn't calculated. Intensities are areas, averaged over directions and for a mole of the formula as it's written. A relative one has the largest as 100, and is null where symmetry forbids the line. Brackets give the direction of the field that is absorbed. Only the main shares of the kinetic energy are given.", "The values leave out spin–orbit coupling.", "The remaining notes are on the crystal's structure and ground state.", "The gap in r²SCAN+rVV10 is typically 20 to 30% too narrow, by our tests.", "With spin–orbit coupling a gap in r²SCAN+rVV10 is usually too narrow, so it needn't be nearer the real one than the gap without."], "caution": "Some of these results are doubtful; see the notes after them.", "values": {"infrared_active_lines": 23, "strongest_line_cm-1": 176, "its_intensity_km_per_mol": 238, "total_intensity_km_per_mol": 1438, "highest_polar_longitudinal_frequency_cm-1": 226, "lines": [{"frequency_cm-1": 41, "symmetry": "B1 (∥ a)", "relative_intensity": 0, "raman_active": true, "kinetic_energy": "Cd 46%, Te 21%, Se 20%"}, {"frequency_cm-1": 41, "symmetry": "A2", "relative_intensity": null, "raman_active": true, "kinetic_energy": "Te 64%, Zn 36%"}, {"frequency_cm-1": 51, "symmetry": "B1 (∥ a)", "relative_intensity": 0, "raman_active": true, "kinetic_energy": "Te 49%, Zn 37%"}, {"frequency_cm-1": 55, "symmetry": "A2", "relative_intensity": null, "raman_active": true, "kinetic_energy": "Te 55%, Zn 45%"}, {"frequency_cm-1": 58, "symmetry": "B2 (∥ b)", "relative_intensity": 0, "raman_active": true, "kinetic_energy": "Te 43%, Zn 29%, Cd 23%"}, {"frequency_cm-1": 60, "symmetry": "A1 (∥ c)", "relative_intensity": 0, "raman_active": true, "kinetic_energy": "Te 34%, Cd 32%, Zn 24%"}, {"frequency_cm-1": 67, "symmetry": "B2 (∥ b)", "relative_intensity": 0, "raman_active": true, "kinetic_energy": "Zn 40%, Te 39%, Cd 17%"}, {"frequency_cm-1": 71, "symmetry": "A1 (∥ c)", "relative_intensity": 0, "raman_active": true, "kinetic_energy": "Te 51%, Zn 48%"}, {"frequency_cm-1": 101, "symmetry": "A1 (∥ c)", "relative_intensity": 0, "raman_active": true, "kinetic_energy": "Te 63%, Zn 30%"}, {"frequency_cm-1": 102, "symmetry": "B2 (∥ b)", "relative_intensity": 0, "raman_active": true, "kinetic_energy": "Zn 39%, Te 33%, Se 21%"}, {"frequency_cm-1": 140, "symmetry": "B2 (∥ b)", "relative_intensity": 4, "raman_active": true, "kinetic_energy": "Te 81%"}, {"frequency_cm-1": 144, "symmetry": "A1 (∥ c)", "relative_intensity": 4, "raman_active": true, "kinetic_energy": "Te 75%"}, {"frequency_cm-1": 153, "symmetry": "B2 (∥ b)", "relative_intensity": 20, "raman_active": true, "kinetic_energy": "Te 62%, Cd 30%"}, {"frequency_cm-1": 155, "symmetry": "A1 (∥ c)", "relative_intensity": 25, "raman_active": true, "kinetic_energy": "Zn 41%, Cd 40%"}, {"frequency_cm-1": 171, "symmetry": "B2 (∥ b)", "relative_intensity": 26, "raman_active": true, "kinetic_energy": "Zn 85%"}, {"frequency_cm-1": 174, "symmetry": "B1 (∥ a)", "relative_intensity": 33, "raman_active": true, "kinetic_energy": "Se 48%, Cd 23%, Zn 19%"}, {"frequency_cm-1": 176, "symmetry": "A1 (∥ c)", "relative_intensity": 100, "raman_active": true, "kinetic_energy": "Zn 66%, Te 33%"}, {"frequency_cm-1": 176, "symmetry": "A2", "relative_intensity": null, "raman_active": true, "kinetic_energy": "Zn 56%, Te 44%"}, {"frequency_cm-1": 178, "symmetry": "B2 (∥ b)", "relative_intensity": 59, "raman_active": true, "kinetic_energy": "Zn 61%, Te 39%"}, {"frequency_cm-1": 178, "symmetry": "B1 (∥ a)", "relative_intensity": 74, "raman_active": true, "kinetic_energy": "Zn 47%, Te 31%, Se 16%"}, {"frequency_cm-1": 179, "symmetry": "A2", "relative_intensity": null, "raman_active": true, "kinetic_energy": "Zn 63%, Te 37%"}, {"frequency_cm-1": 180, "symmetry": "B1 (∥ a)", "relative_intensity": 91, "raman_active": true, "kinetic_energy": "Zn 58%, Te 36%"}, {"frequency_cm-1": 184, "symmetry": "A1 (∥ c)", "relative_intensity": 1, "raman_active": true, "kinetic_energy": "Zn 52%, Te 45%"}, {"frequency_cm-1": 188, "symmetry": "A1 (∥ c)", "relative_intensity": 17, "raman_active": true, "kinetic_energy": "Zn 57%, Te 37%"}, {"frequency_cm-1": 189, "symmetry": "B2 (∥ b)", "relative_intensity": 57, "raman_active": true, "kinetic_energy": "Zn 67%, Te 31%"}, {"frequency_cm-1": 197, "symmetry": "A1 (∥ c)", "relative_intensity": 54, "raman_active": true, "kinetic_energy": "Zn 51%, Se 45%", "motion": "stretches Zn–Se"}, {"frequency_cm-1": 217, "symmetry": "B2 (∥ b)", "relative_intensity": 37, "raman_active": true, "kinetic_energy": "Se 53%, Zn 44%", "motion": "stretches Zn–Se"}]}, "structure": {"cell": {"a": 4.304, "b": 21.417, "c": 6.097}, "sites": [["Cd", "2a", 0, 0, 0], ["Zn", "4d", 0, 0.2029, 0.0334], ["Zn", "4d", 0, 0.4032, 0.0313], ["Te", "4d", 0, 0.1029, 0.2845], ["Te", "4d", 0, 0.3027, 0.2844], ["Se", "2b", 0, 0.5, 0.2459]], "relaxed_in": "r²SCAN+rVV10", "starting_structure": "a calculated one, made by putting other elements into a structure from the Materials Project or the Crystallography Open Database and relaxing it with the learned potential PET-OMat"}, "ground_state": {"method": "r²SCAN+rVV10", "program": "dft", "energy_above_hull_meV_per_atom": 13, "magnetic_order": "none"}, "notes_on_the_results": {"notes": ["The second strongest line, at 180 cm⁻¹, is 91% as strong as the strongest, so a small error could make them change places.", "The Born charges, as means over directions and each element's atoms, are 2.24 for Cd, 2.02 for Zn, −1.98 for Te and −2.42 for Se."]}, "run_times": {"this_property": ["r²SCAN+rVV10 finite-difference Γ-point phonons with their ground state (10 atoms, 64 k-points): 80 s on 16 vCPUs (AMD EPYC).", "r²SCAN DFPT permittivity and Born charges with their ground state (10 atoms, 64 k-points, 432-point k-mesh for the density and further k-points of its own for the field's response): 1.7 min on 16 vCPUs (AMD EPYC).", "Together these used 49 vCPU-minutes."]}}